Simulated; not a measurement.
{"formula": "ScSe", "space_group": "Fm-3m", "property": "dilute substitutional solute", "of": {"solute": "V"}, "method": {"name": "r²SCAN supercell, relaxed in a fixed cell and corrected for its strain", "program": "dft", "known_error": "In pure non-magnetic metals, plain r²SCAN missed 22 measured heats of solution by 0.13 eV on average and up to 0.5, 32 changes of volume by 0.6 Å³ and up to 3.8, with transition metals' the worst, and 18 bindings with a vacancy by 0.07 eV and up to 0.2, and all three heats at saturation were 0.3 to 0.7 eV too high; no compound was checked."}, "notes": ["One atom of V took the place of one of Sc or Se in a supercell of 54 atoms that repeats every 11.6 Å, and the atoms were relaxed in the fixed cell. Each of two unlike sites was calculated.", "The remaining notes are on the crystal's structure and ground state.", "A real form can lie above another if it is made at high pressure or temperature. DFT can also misrank two forms, as r²SCAN puts rutile above anatase, and hcp Co above bcc."], "caution": "The crystal's structure or ground state is in some doubt; see the notes after the results.", "structure": {"cell": {"a": 5.46}, "sites": [["Sc", "4a", 0, 0, 0], ["Se", "4b", 0.5, 0.5, 0.5]], "relaxed_in": "r²SCAN", "starting_structure": "a measured one from the Crystallography Open Database"}, "values": {"replaces": "Sc", "heat_of_solution_from_its_element_eV": 1.67, "chemical_potential_of_the_replaced_atom_for_that_heat_from_its_element_eV": -0.27, "heat_of_solution_at_saturation_eV": 1.67, "change_of_volume_Å3_per_solute_atom": -1.8, "solute_moment_μB": 2.5}, "ground_state": {"method": "r²SCAN", "program": "dft", "energy_above_hull_meV_per_atom": 33, "magnetic_order": "none"}, "notes_on_the_results": {"notes": ["Its heat of solution on Sc is 1.67 eV, counted from bcc V (space group Im-3m). That is for the growth of the host that favours the solute most, with a chemical potential, counted from the element at 0 K, of −0.27 eV for Sc, in equilibrium with solid Sc₅Se₆ from Alexandria. The heat would be 1.83 eV on Se, in the growth that favours each. So those differences needn't be site preferences. The V prefers the site of Sc to that of Se by 0.40 eV where the host is grown poorest in Sc, and the site of Se to that of Sc by 0.08 eV where it is poorest in Se. None of the compounds of V that were calculated would form first in that growth, so the heat at saturation is the same. The higher the heat at saturation, the less dissolves.", "With the V on Sc, relaxing moves the nearest atoms: 6 Se by 0.06 Å inwards. The V stays on the site, and as nearest neighbours has 6 Se at 2.67 Å. By the cell's stress and the host's bulk modulus, each atom of V would shrink the crystal by 1.8 Å³, or 9% of a mean atom's volume. The V has a moment of 2.49 μB. A real solute's may fluctuate or be screened, which this calculation can't show, and its size and heat depend on it. The cell has a net moment of 2.78 μB, along the solute's.", "On Se the V would change the volume by +8.5 Å³, has a moment of 1.89 μB, and has 6 Sc at 2.55 Å.", "No site between the atoms was calculated. Each cell was relaxed again after the V had been pushed 0.3 Å off its place, so that no symmetry could hold it. That gained no more than 0.02 eV. A lower form may still have been missed. Zero-point motion and the entropy of vibrations are left out.", "The remaining notes are on the crystal's structure and ground state.", "The crystal lies 33 meV per atom above another structure of this formula, one built by analogy with a form of ScTe, in space group P6_3/mmc."]}, "run_times": {"this_property": ["Choice of a supercell: 4 s on 16 vCPUs (AMD EPYC).", "r²SCAN single point (2 atoms, 15×15×15 k-mesh): 7 s on 4 vCPUs (AMD EPYC).", "r²SCAN single point, 2 runs (2 atoms, 15×15×15 k-mesh): 6 to 7 s each on 4 vCPUs (AMD EPYC).", "r²SCAN single point, 4 runs (54 atoms, spin-polarised): from 21 s (16 k-points) to 78 s (5×5×5 k-mesh) on 16 vCPUs (AMD EPYC), summing to 3.1 min.", "r²SCAN relaxation in a fixed cell, 8 runs (54 atoms, 16 k-points): from 12 s (4 steps) to 3.6 min (spin-polarised, 5 steps) on 16 vCPUs (AMD EPYC), summing to 8.3 min.", "Together these used 3.1 vCPU-hours.", "Its runs, timed or not, include those on the perfect crystal, but not any shared ones behind its elements' energies and its competing phases."]}}